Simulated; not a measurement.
{"film": "amorphous In–Ga–Zn oxide (In:Ga:Zn = 5:1:6)", "defect": "an oxygen vacancy", "method": "Plane-wave PAW DFT in VASP 6.6.1, with the potentials In_d, Ga_d_GW, Zn, O and H, at 450 eV, in a periodic amorphous cell of about 72 metal atoms, made self-consistent at the one k-point (¼, ¼, ¼). Each run begins with a rough one in PBEsol, which in a charged cell gives a BRMIX warning, as it starts from neutral atoms. Every run is a single point at a structure that r²SCAN relaxed in our DFT code, in a cell that a learned potential had quenched. A defect's structure is a minimum from a search about one site. It needn't be the lowest there, nor its charge the stable one. The cell has one defect for about 100 O, and a uniform background cancels any charge. Its O are matched to the perfect film's by the least movement, which also names any vacant site, and a distance from the defect is from the nearest of that site and its H. The O K edge is the absorption of X-rays by one O's 1s electron, in the dipole approximation, as the mean of three polarisations. The cell is made self-consistent, without spin, with a whole 1s electron or half of one taken from that O and from the cell, in the meta-GGA r²SCAN or LAK. With that density held, the empty levels are found at four special k-points. A line's energy is its level, plus the cost in total energy of the whole hole in the same functional, plus one constant for each method, which puts crystalline ZnO's highest peak at 537.6 eV, the median of seven published spectra, which span 1.1 eV. Lines are Gaussians, 1 eV wide at half height, and there are no vibrations or excitations of a second electron. Everything is for 528 to 548 eV. The edge is where the cross-section first reaches 0.25 Mb, the mean energy is weighted by it, and a peak is a maximum that stands out by 3% of the highest. An initial-state shift is the depth of r²SCAN's 1s level with no hole, less the mean in the perfect cell. For that, the levels of the half of the atoms that lie furthest from the defect are aligned with the perfect cell's. The O is the hydroxyl's, or at a vacancy the one within 4 Å whose level the vacancy changes most, up or down. It's compared with the O at the same site of the perfect film. A film's spectrum would be the mean over all its O. In, Ga and Zn count as bonded to O within 2.65, 2.35 and 2.5 Å, and to H within 2.45, 2.2 and 2.25, and H to O within 1.3.", "film's_making": "The film is modelled by 7 cubic, periodic and stoichiometric cells of 162 atoms, with no surface and no hydrogen of their own. A learned potential cooled each from a melt, at 10 K/ps from 1,900 to 700 K, at no pressure. 1 more of this film's cells was dropped for beginning to crystallise. r²SCAN relaxed the cells to zero pressure, though a cube keeps a shear stress of about 1 GPa, and aged them: it put a vacancy (neutral, and +2) or a proton at each O, or a hydride beside each metal atom, relaxed, undid that and relaxed again, and kept any form that was over 0.04 eV lower with no O–O or metal–metal bond. A wider search can still find lower ones. A sputtered or ALD film isn't made so, and its structure may differ.", "known_errors": "At three sites in r²SCAN with a whole hole, a 3×3×3 mesh in place of the four k-points changed the cross-section by 1% on average, and moved the edge and peaks by at most 0.1 eV, though a faint peak can come or go. No larger cell was tried, and no second code has repeated a spectrum.", "lab_check": "Six measured peaks of crystalline β-Ga₂O₃, In₂O₃ and Mg(OH)₂ were compared with our nearest ones. On the scale that we had fixed beforehand, from the highest peaks of ZnO and MgO, r²SCAN's with a whole hole were 1.0 eV off on average, or 30% of the peaks' spacing, which misses our bar of 15%. That matched different peaks of MgO, so after seeing the spectra we set the scale here on ZnO alone. On it the miss is 0.5 eV (15%) with a whole hole in either functional, which is no fresh test. Half a hole does as well on the oxides, but gives no separate first peak in the hydroxide. The heights weren't checked, and we found no measured spectrum of a film like these or of a defect.", "series": "O K edges: oxygen vacancies in amorphous In–Ga–Zn oxide (In:Ga:Zn = 5:1:6)", "cell": {"name": "cell 7, site 101", "atoms_with_no_defect": "In30 Ga6 Zn36 O90", "side_Å": 12.73, "film's_density_g/cm³": 6.14}, "charge": "0", "metals_about_the_vacant_site_in_the_perfect_film": "In2Zn2", "atoms_within_4_Å_of_the_defect_or_described_below,_by_their_numbers_in_this_cell,_xyz_in_Å": "the vacant site: 0.00 0.00 0.00; In 27: -1.31 -0.29 0.79; In 19: -0.12 -0.52 -1.83; Zn 45: 0.76 2.14 -0.58; O 152: 1.67 0.74 -1.62; O 141: 0.67 -0.80 2.50; Zn 71: 0.57 -2.53 0.82; O 91: 0.26 -2.57 -1.20; Zn 49: 2.83 -0.24 -0.36; O 149: -1.41 -2.47 0.85; O 103: 0.81 2.63 1.31; O 126: -1.01 2.86 -0.79; O 151: -3.22 0.59 0.20; O 72: -1.60 0.82 -2.75; O 153: 2.51 -2.04 0.59; O 140: -2.35 -1.55 -1.72; Zn 53: -2.52 1.73 -1.30; In 16: 1.32 1.30 2.84; O 92: 3.02 0.66 1.43; O 76: -2.16 -0.18 2.65; Zn 43: -1.63 -3.20 -0.94; Zn 44: -0.92 3.63 1.09", "about_this_form": ["In r²SCAN this form's highest filled level lies 0.3 to 0.7 eV under the conduction edge. "], "O": "atom 152", "is": "the most changed O within 4 Å", "neighbours_(and_how_many_O_each_metal_has)": "Zn at 1.96 Å (4 O), Zn at 1.98 Å (4 O), Zn at 2.03 Å (4 O), In at 2.20 Å (5 O)", "from_the_defect_Å": 2.44, "in_the_perfect_film": "Zn at 1.96 Å (4 O), Zn at 1.98 Å (4 O), Zn at 2.03 Å (5 O), In at 2.14 Å (5 O)", "moved_from_there_Å": 0.19, "initial-state_shift_in_r²SCAN_eV": 0.73, "of_which_the_change_from_the_perfect_film_eV": 0.3, "absorption_in_the_perfect_film": {"cross-section_in_Mb_at_every_0.5_eV_from_528_eV": {"r²SCAN, whole hole": "0.00 0.00 0.00 0.00 0.00 0.00 0.02 0.07 0.19 0.35 0.59 0.99 1.44 1.45 1.19 1.00 0.84 0.70 0.60 0.54 0.50 0.45 0.43 0.41 0.37 0.35 0.34 0.32 0.32 0.34 0.35 0.38 0.44 0.46 0.48 0.50 0.52 0.56 0.57 0.51 0.45", "r²SCAN, half a hole": "0.00 0.00 0.00 0.00 0.01 0.02 0.05 0.13 0.23 0.34 0.48 0.82 1.25 1.43 1.39 1.34 1.22 1.00 0.82 0.74 0.66 0.63 0.58 0.51 0.45 0.41 0.39 0.38 0.39 0.38 0.40 0.46 0.50 0.51 0.53 0.55 0.60 0.63 0.62 0.56 0.49", "LAK, whole hole": "0.00 0.00 0.00 0.00 0.00 0.01 0.03 0.09 0.22 0.40 0.70 1.13 1.46 1.35 1.08 0.92 0.77 0.66 0.57 0.52 0.49 0.44 0.41 0.38 0.34 0.33 0.32 0.30 0.30 0.32 0.33 0.36 0.42 0.46 0.48 0.50 0.51 0.56 0.55 0.49 0.43"}, "peaks_in_eV_(and_Mb)": {"r²SCAN, whole hole": "534.2 (1.51), 546.8 (0.57)", "r²SCAN, half a hole": "534.5 (1.43), 546.6 (0.63)", "LAK, whole hole": "534.1 (1.48), 546.7 (0.57)"}, "edge_eV": {"r²SCAN, whole hole": 532.2, "r²SCAN, half a hole": 532.08, "LAK, whole hole": 532.11}, "mean_energy_eV": {"r²SCAN, whole hole": 538.75, "r²SCAN, half a hole": 538.85, "LAK, whole hole": 538.65}}, "absorption_with_the_defect": {"cross-section_in_Mb_at_every_0.5_eV_from_528_eV": {"r²SCAN, whole hole": "0.00 0.00 0.00 0.00 0.00 0.01 0.04 0.09 0.20 0.44 0.77 1.04 1.23 1.32 1.24 1.15 0.99 0.75 0.58 0.52 0.53 0.48 0.40 0.36 0.35 0.36 0.34 0.30 0.28 0.30 0.31 0.33 0.35 0.35 0.36 0.39 0.41 0.43 0.46 0.47 0.48", "r²SCAN, half a hole": "0.00 0.00 0.00 0.00 0.01 0.05 0.08 0.15 0.29 0.49 0.70 0.89 1.16 1.37 1.40 1.43 1.33 1.04 0.80 0.77 0.75 0.64 0.52 0.47 0.46 0.43 0.37 0.35 0.35 0.36 0.38 0.39 0.40 0.40 0.42 0.44 0.46 0.48 0.49 0.50 0.50", "LAK, whole hole": "0.00 0.00 0.00 0.00 0.00 0.01 0.05 0.11 0.23 0.51 0.87 1.12 1.23 1.26 1.17 1.08 0.91 0.68 0.53 0.49 0.51 0.46 0.38 0.34 0.33 0.34 0.32 0.28 0.27 0.29 0.30 0.32 0.33 0.34 0.36 0.39 0.41 0.43 0.45 0.46 0.46"}, "peaks_in_eV_(and_Mb)": {"r²SCAN, whole hole": "534.5 (1.32)", "r²SCAN, half a hole": "535.5 (1.43)", "LAK, whole hole": "534.3 (1.26)"}, "edge_eV": {"r²SCAN, whole hole": 532.12, "r²SCAN, half a hole": 531.88, "LAK, whole hole": 532.04}, "mean_energy_eV": {"r²SCAN, whole hole": 538.3, "r²SCAN, half a hole": 538.34, "LAK, whole hole": 538.22}}, "change_from_the_perfect_film_eV": {"edge": {"r²SCAN, whole hole": -0.08, "r²SCAN, half a hole": -0.2, "LAK, whole hole": -0.07}, "mean energy": {"r²SCAN, whole hole": -0.44, "r²SCAN, half a hole": -0.51, "LAK, whole hole": -0.44}}, "run_times": ["r²SCAN ground state, with core levels and field gradients, in VASP, 2 runs (161 to 162 atoms): 428 to 623 s each on 16 vCPUs (AMD EPYC, Intel Xeon).", "r²SCAN single point with a core hole, and its absorption at that density, in VASP, 2 runs (161 to 162 atoms): 1,439 to 1,567 s each on 16 vCPUs (AMD EPYC).", "r²SCAN single point with half a core hole, and its absorption at that density, in VASP, 2 runs (161 to 162 atoms): 1,459 to 2,046 s each on 16 vCPUs (AMD EPYC).", "LAK single point with a core hole, and its absorption at that density, in VASP, 2 runs (161 to 162 atoms): 1,568 to 2,145 s each on 16 vCPUs (AMD EPYC).", "LAK ground state, with core levels and field gradients, in VASP, 2 runs (161 to 162 atoms): 744 to 894 s each on 16 vCPUs (AMD EPYC)."]}